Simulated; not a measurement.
{"formula": "Hf6CoBi2", "space_group": "P-62m", "property": "relaxed structure and formation energy", "method": {"name": "r²SCAN", "program": "our DFT code", "known_error": "On compounds other than oxides and halides in our tests, it missed measured formation enthalpies by 0.06 eV per atom and volumes by 1.6% on average. Its competing phases and elements may have used one too. Put on one zero, their energies agreed within 0.13 meV per atom in nine of ten, but about one magnetic run in fifty ended in another state."}, "notes": ["A learned potential took the relaxation's first steps, and DFT finished it. No distortion of lower symmetry was looked for, except any that an order of spins or orbitals brings, so the crystal may be unstable against one.", "The values with spin–orbit coupling rest on a further run, with no atom moved. All the others leave it out. In our tests on six compounds, our DFT code and VASP differed by 0.01 eV per atom on average in the coupling's effect on the formation energy.", "The hull is built from a list of measured and predicted phases of these elements, in the same method. Most of those were relaxed by a learned potential and then loosely by DFT, which in a few left the potential's cell as it was.", "In our tests the cohesive energies of 22 transition metals missed by 0.4 eV per atom on average, and a compound carries its elements' errors in proportion.", "Without spin–orbit coupling, which lowers free atoms of Tl, Pb, Bi and Po, the cohesive energy is too high.", "The states at the Fermi level are averaged over about 0.1 eV.", "A label such as Hf1 counts that element's sites, in the structure's order.", "Our list of phases has no other structure of this formula, so none was compared.", "r²SCAN puts the magnetic metals Cr, Fe and Co too low in energy beside many of their compounds, so one that has been made can seem unstable, most of all where that element is among its competing phases. In our tests, the formation energies of CoSb, Co₂P, Zr₂Co, HfCo₂, FeGe, FeSi and Cr₃Si lay about 0.1 to 0.2 eV per atom above measured ones, but those of Pt's alloys with Cr or Fe (CrPt₃, FePt, FePt₃ and Fe₃Pt) lay about as far below."], "structure": {"cell": {"a": 7.805, "c": 3.621}, "sites": [["Hf", "3f", 0.3886, 0, 0], ["Hf", "3g", 0.7661, 0, 0.5], ["Co", "1a", 0, 0, 0], ["Bi", "2d", "1/3", "2/3", 0.5]], "relaxed_in": "r²SCAN", "before_relaxation": {"source": "a calculated one from the Materials Project", "space_group": "P-62m", "cell": {"a": 7.803, "c": 3.614}, "sites": [["Hf", "3f", 0.3886, 0, 0], ["Hf", "3g", 0.7666, 0, 0.5], ["Co", "1a", 0, 0, 0], ["Bi", "2d", "1/3", "2/3", 0.5]]}}, "values": {"formation_energy_eV_per_atom": -0.271, "energy_above_hull_meV_per_atom": 0, "cohesive_energy_eV_per_atom": 5.54, "band_gap_eV": 0.0, "states_at_fermi_level_per_eV_per_atom": 0.55, "unenhanced_sommerfeld_coefficient_mJ_per_K2_per_mol_of_atoms": 1.31, "density_g_per_cm3": 13.45, "volume_Å3_per_atom": 21.23, "magnetic_order": "none", "formation_energy_with_spin_orbit_eV_per_atom": -0.255, "band_gap_with_spin_orbit_eV": 0.0, "states_at_fermi_level_with_spin_orbit_per_eV_per_atom": 0.56, "dimensions_of_bonding": 3, "is_polar": false, "nearest_neighbours_Å": {"Hf–Co": 2.57, "Hf–Bi": 3.02}, "neighbours": {"Hf1": "4 Bi at 3.02 Å, 1 Co at 3.03 Å and 8 Hf (4 at 3.21, 2 at 3.46 and 2 at 3.62 Å)", "Hf2": "2 Co at 2.57 Å (90° apart), 2 Bi at 3.06 Å and 10 Hf at 3.16 to 3.62 Å", "Co": "9 Hf (6 at 2.57 and 3 at 3.03 Å)", "Bi": "9 Hf (6 at 3.02 and 3 at 3.06 Å)"}, "shortest_distances_of_other_pairs_Å": {"Co–Co": 3.62, "Bi–Bi": 3.62}, "lowest_mixture_of_other_formulas": [{"formula": "Hf4CoBi2", "space_group": "I4/mcm", "share_of_atoms": 0.778, "formation_energy_eV_per_atom": -0.323, "structure_is_by_analogy": true}, {"formula": "Hf", "share_of_atoms": 0.222}], "energy_above_that_mixture_meV_per_atom": -19}, "notes_on_the_results": {"notes": ["The formation energy is relative to hcp Hf, ferromagnetic fcc Co (lower in r²SCAN than its usual form) and rhombohedral Bi.", "The relaxed crystal is itself among the listed phases, one from the Materials Project, and the Materials Project or the COD lists a sample in its space group.", "No lower state came from starting with parallel or opposed spins."]}, "run_times": {"relaxation_and_ground_state": ["Our DFT code, r²SCAN single point, 8 runs: from 21 s (9 atoms, 250 k-points, light settings) to 83 s (18 atoms, 5×5×5 k-mesh, spin-polarised, light settings) on 4 vCPUs (AMD EPYC), summing to 5.3 min.", "Our DFT code, r²SCAN single point, 2 runs (18 atoms, 180 k-points, spin-polarised, light settings): 69 to 89 s each on 16 vCPUs (AMD EPYC).", "Our DFT code, r²SCAN relaxation (9 atoms, 250 k-points, 6 steps): 42 s on 4 vCPUs (AMD EPYC).", "Our DFT code, r²SCAN relaxation (9 atoms, 686 k-points, 5 steps): 31 s on 16 vCPUs (AMD EPYC).", "Our DFT code, r²SCAN single point with band energies (9 atoms, 275 k-points, bands at 132 k-points): 22 s on 16 vCPUs (AMD EPYC).", "Our DFT code, r²SCAN single point with density of states (9 atoms, 128 k-points, 1,024-point k-mesh for the density of states): 32 s on 4 vCPUs (AMD EPYC).", "Our DFT code, r²SCAN+SOC single point with density of states (9 atoms, 128 k-points, 1,024-point k-mesh for the density of states): 59 s on 16 vCPUs (AMD EPYC).", "Together these used 98 vCPU-minutes."]}}